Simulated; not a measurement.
{"formula": "Ba2SrSc2O6", "space_group": "I4/mmm", "property": "elastic stiffness", "method": {"name": "r²SCAN, from the stresses under strains of about 1% with the atoms relaxed, at 0 K", "program": "dft", "known_error": "In our tests of r²SCAN on semiconductors and insulators without moments, the bulk modulus was typically 6% from the measured one (167 crystals), and the shear modulus 4%, mostly too high (57)."}, "notes": ["The constants are the independent ones, in Voigt's notation, with x along a and y in the plane of a and b.", "The first three moduli are a polycrystal's, as Hill's means of Reuss's and Voigt's bounds, and they give the sound speeds and the Debye temperature. The hydrostatic bulk modulus is a single crystal's, in the limit of zero pressure. The minimum conductivity is Cahill's estimate of what vibrations alone would carry in the same solid fully disordered, at high temperature, and isn't the crystal's.", "An elastically stable crystal can still have unstable vibrations.", "The remaining notes are on the crystal's structure and ground state.", "The gap in r²SCAN is typically 20 to 30% too narrow, by our tests."], "structure": {"cell": {"a": 4.109, "c": 20.813}, "sites": [["Ba", "4e", 0, 0, 0.1801], ["Sr", "2a", 0, 0, 0], ["Sc", "4e", 0, 0, 0.4031], ["O", "4e", 0, 0, 0.3082], ["O", "8g", 0, 0.5, 0.079]], "relaxed_in": "r²SCAN", "starting_structure": "a calculated one from the Open Quantum Materials Database"}, "values": {"bulk_modulus_GPa": 106, "shear_modulus_GPa": 52.9, "young_modulus_GPa": 136, "poisson_ratio": 0.29, "elastically_stable": true, "elastic_constants_GPa": {"C11": 179, "C12": 102, "C13": 58.4, "C33": 167, "C44": 42.1, "C66": 93.1}, "density_g_per_cm3": 5.18, "hydrostatic_bulk_modulus_GPa": 105, "bulk_modulus_bounds_GPa": [105, 107], "shear_modulus_bounds_GPa": [49.9, 55.9], "universal_anisotropy_index": 0.61, "bulk_over_shear_modulus": 2.0, "young_moduli_along_x_y_z_GPa": [116, 116, 143], "linear_compressibilities_along_x_y_z_per_TPa": [2.72, 2.72, 4.07], "longitudinal_sound_speed_km_per_s": 5.84, "transverse_sound_speed_km_per_s": 3.2, "mean_sound_speed_km_per_s": 3.56, "debye_temperature_K": 421, "minimum_lattice_thermal_conductivity_W_per_m_K": 1.1}, "ground_state": {"method": "r²SCAN", "program": "dft", "energy_above_hull_meV_per_atom": 0, "magnetic_order": "none"}, "run_times": {"this_property": ["r²SCAN relaxation in a fixed cell for the elastic constants, 2 runs (11 atoms, 100 k-points, 5 steps): 9 s each on 16 vCPUs (AMD EPYC).", "r²SCAN relaxation in a fixed cell for the elastic constants, 3 runs (11 atoms, 100 k-points): from 9 s (2 steps) to 17 s (5 steps) on 4 vCPUs (AMD EPYC), summing to 43 s.", "Together these used 7.7 vCPU-minutes."]}}